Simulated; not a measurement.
{"formula": "Li2SiO3", "space_group": "Cmc2_1", "property": "relaxed structure and ground state", "method": {"name": "optB88-vdW", "program": "VASP 6.6.1", "in_general": "The crystal is relaxed with density functional theory in VASP, a plane-wave PAW code, using optB88-vdW, a nonlocal van der Waals functional, with spin. DFT starts from a learned potential's guess (PET-MAD or PET-OMat) where that lies near the starting structure, and from the starting structure too where the guess goes far. A few collinear magnetic orders are tried wherever a moment survives, and the relaxation keeps the starting symmetry unless such an order lowers it. All this is at 0 K, for perfectly ordered crystals, without zero-point energy, spin–orbit coupling or a Hubbard U. VASP gives the energies, forces and stresses, and our own optimiser moves the atoms and the cell, with the stress corrected for the finite cutoff."}, "structure": {"cell": {"a": 9.386, "b": 5.384, "c": 4.701}, "sites": [["Li", "8b", 0.1739, 0.1567, 0], ["Si", "4a", 0, 0.3274, 0.4949], ["O", "4a", 0, 0.3828, 0.8503], ["O", "8b", 0.1459, 0.1894, 0.4111]], "relaxed_in": "optB88-vdW", "starting_structure": "a measured one from the Crystallography Open Database", "before_relaxation": {"space_group": "Cmc2_1", "cell": {"a": 9.394, "b": 5.404, "c": 4.649}, "sites": [["Li", "8b", 0.1737, 0.1551, 0], ["Si", "4a", 0, 0.3297, 0.4936], ["O", "4a", 0, 0.3857, 0.8485], ["O", "8b", 0.1446, 0.1923, 0.4132]]}}, "values": {"volume_Å3_per_atom": 9.9, "density_g_per_cm3": 2.52, "formation_energy_eV_per_atom": -2.742, "band_gap_eV": 5.33, "least_direct_gap_eV": 5.62, "magnetic_order": "none"}, "measured": ["Measured at 298 K: a = 9.394 Å, b = 5.404 Å and c = 4.649 Å (Arima et al., Journal of the Ceramic Society of Japan, 2023; COD 1572506). The relaxed volume is 0.7% larger. In the measured cell, the relaxed fractional coordinates put every atom within 0.03 Å of its measured place."], "notes_on_the_results": {"notes": ["Relaxed Li₂SiO₃: space group Cmc2_1, 12 atoms in the primitive cell, 9.90 Å³ per atom, 2.52 g/cm³", "Neighbours: Li has 4 O (2 at 1.93, 1 at 1.96 and 1 at 2.15 Å) [LiO₄ tetrahedron, uneven bonds, angles 100 to 119°; 1 more O at 2.79 Å]. Si has 4 O (2 at 1.61 and 2 at 1.70 Å) [SiO₄ tetrahedron, angles 103 to 117°]. O1 has 2 Si at 1.70 Å (124° apart) and 2 Li at 2.15 Å. O2 has 1 Si at 1.61 Å and 3 Li (2 at 1.93 and 1 at 1.96 Å). The shortest Li–Li distance is 2.89 Å, Li–Si 2.99 Å and Si–Si 3.00 Å.", "Formation energy: −2.742 eV per atom, from bcc Li (space group Im-3m), Si (space group Fd-3m) and O₂ molecules.", "Magnetism: no moments survive from a start with parallel spins.", "Band gap (optB88-vdW): 5.33 eV, indirect, from the zone-boundary point k = (0, 0, 0.5) to Γ. The least direct gap is 5.62 eV, at Γ. Here k is in the reciprocal axes of the conventional cell."]}, "run_times": {"this_calculation": ["VASP, optB88-vdW single point, 2 runs (12 atoms): 46 s (200 k-points) and 70 s (48 k-points, spin-polarised, light settings) on 16 vCPUs (AMD EPYC).", "The learned potential PET-OMat, finite-difference Hessian to precondition DFT's relaxation (12 atoms): 10 s on 4 vCPUs (AMD EPYC).", "VASP, optB88-vdW relaxation (12 atoms, 48 k-points, 3 steps): 45 s on 16 vCPUs (AMD EPYC).", "VASP, optB88-vdW single point with band energies (12 atoms, 96 k-points, bands at 137 k-points): 68 s on 16 vCPUs (Intel Xeon).", "Together these used 62 vCPU-minutes."]}}